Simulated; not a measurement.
{"formula": "La8Ir3PtTe4", "space_group": "R-3m", "property": "relaxed structure and formation energy", "method": {"name": "r²SCAN+rVV10", "program": "our DFT code"}, "notes": ["A learned potential took the relaxation's first steps, and DFT finished it. No distortion of lower symmetry was looked for, except any that an order of spins or orbitals brings, so the crystal may be unstable against one.", "The values with spin–orbit coupling rest on a further run, with no atom moved. All the others leave it out. In our tests on six compounds, our DFT code and VASP differed by 0.01 eV per atom on average in the coupling's effect on the formation energy.", "The hull is built from a list of measured and predicted phases of these elements, in the same method. Most of those were relaxed by a learned potential and then loosely by DFT, which in a few left the potential's cell as it was.", "In our tests the cohesive energies of 22 transition metals missed by 0.4 eV per atom on average, and a compound carries its elements' errors in proportion.", "The states at the Fermi level are averaged over about 0.1 eV.", "A label such as La1 counts that element's sites, in the structure's order.", "Our list of phases has no other structure of this formula, so none was compared."], "structure": {"cell": {"a": 8.561, "c": 22.777}, "sites": [["La", "6c", 0, 0, 0.2365], ["La", "18h", 0.1632, 0.8368, 0.0965], ["Ir", "9d", 0.5, 0, 0.5], ["Pt", "3b", 0, 0, 0.5], ["Te", "3a", 0, 0, 0], ["Te", "9e", 0.5, 0, 0]], "relaxed_in": "r²SCAN+rVV10", "before_relaxation": {"source": "a calculated one from the Alexandria database", "space_group": "R-3m", "cell": {"a": 8.607, "c": 22.895}, "sites": [["La", "6c", 0, 0, 0.2368], ["La", "18h", 0.1631, 0.8369, 0.0964], ["Ir", "9d", 0.5, 0, 0.5], ["Pt", "3b", 0, 0, 0.5], ["Te", "3a", 0, 0, 0], ["Te", "9e", 0.5, 0, 0]]}}, "values": {"formation_energy_eV_per_atom": -1.349, "energy_above_hull_meV_per_atom": 25, "cohesive_energy_eV_per_atom": 5.9, "band_gap_eV": 0.0, "states_at_fermi_level_per_eV_per_atom": 0.79, "unenhanced_sommerfeld_coefficient_mJ_per_K2_per_mol_of_atoms": 1.87, "density_g_per_cm3": 8.25, "volume_Å3_per_atom": 30.12, "magnetic_order": "none", "formation_energy_with_spin_orbit_eV_per_atom": -1.32, "band_gap_with_spin_orbit_eV": 0.0, "states_at_fermi_level_with_spin_orbit_per_eV_per_atom": 0.82, "dimensions_of_bonding": 3, "is_polar": false, "nearest_neighbours_Å": {"La–Ir": 2.92, "La–Pt": 2.99, "La–Te": 3.27}, "neighbours": {"La1": "3 Ir at 2.94 Å and 3 Te at 3.31 Å", "La2": "2 Ir at 2.92 Å, 1 Pt at 2.99 Å and 3 Te (1 at 3.27 and 2 at 3.33 Å)", "Ir": "6 La (4 at 2.92 and 2 at 2.94 Å) [octahedron, angles 86 to 94°]", "Pt": "6 La at 2.99 Å [octahedron, angles 86 to 94°]", "Te1": "6 La at 3.27 Å [TeLa₆ octahedron, angles 80 to 100°]", "Te2": "6 La (2 at 3.31 and 4 at 3.33 Å) [TeLa₆ octahedron, angles 80 to 100°]"}, "lowest_mixture_of_other_formulas": [{"formula": "La6IrTe5", "space_group": "C2/m", "share_of_atoms": 0.6, "formation_energy_eV_per_atom": -1.688, "structure_is_by_analogy": true}, {"formula": "La2IrPt", "space_group": "P2_1/m", "share_of_atoms": 0.25, "formation_energy_eV_per_atom": -0.997, "structure_is_from": "OQMD"}, {"formula": "LaIr", "space_group": "P6_3/mmc", "share_of_atoms": 0.15, "formation_energy_eV_per_atom": -0.748, "structure_is_from": "Alexandria"}], "energy_above_that_mixture_meV_per_atom": 25}, "notes_on_the_results": {"notes": ["Through its 3 Te, each La shares edges with 3 La, and corners with 9 La (La–Te–La 80 to 180°). That count leaves out Ir and Pt.", "The formation energy is relative to double hcp La, fcc Ir, fcc Pt and trigonal Te.", "Weak moments appear on a coarse mesh of k-points, but not on the finest."], "on_the_method": {"known_error": "On compounds with a large volume per atom in our tests, it missed measured formation enthalpies by 0.06 eV per atom and volumes by 1.7% on average. Its competing phases and elements may have used any of our builds. Put on one zero, their energies agreed within 0.13 meV per atom in nine of ten, but about one magnetic run in fifty ended in another state."}}, "run_times": {"relaxation_and_ground_state": ["The learned potential PET-MAD, first guess at the structure, which DFT may not use (16 atoms): 14 s on 4 vCPUs (AMD EPYC).", "Our DFT code, r²SCAN+rVV10 single point, 2 runs (16 atoms): 25 s (4×4×4 k-mesh, light settings) and 47 s (25 k-points, spin-polarised) on 4 vCPUs (Intel Xeon).", "Our DFT code, r²SCAN+rVV10 single point, 8 runs (spin-polarised): from 12 s (16 atoms, 4×4×4 k-mesh, light settings) to 2.2 min (16 atoms, 448 k-points) on 16 vCPUs, summing to 4.7 min.", "Our DFT code, r²SCAN+rVV10 relaxation (16 atoms, 108 k-points, spin-polarised, 5 steps): 52 s on 16 vCPUs (Intel Xeon).", "Our DFT code, r²SCAN+rVV10 single point with band energies (16 atoms, 100 k-points, bands at 65 k-points): 30 s on 16 vCPUs (Intel Xeon).", "Our DFT code, r²SCAN+rVV10 single point with density of states (16 atoms, 50 k-points, 400-point k-mesh for the density of states): 37 s on 16 vCPUs (Intel Xeon).", "Our DFT code, r²SCAN+rVV10+SOC single point with density of states (16 atoms, 50 k-points, 400-point k-mesh for the density of states): 79 s on 16 vCPUs (Intel Xeon).", "Together these used 2.2 vCPU-hours."]}}